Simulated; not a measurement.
{"formula": "Ca2SiS4", "space_group": "Pnma", "property": "point defect", "of": {"defect": "P on Si's site"}, "method": {"name": "DD-RSH-CAM supercell at one k-point, with the atoms held where r²SCAN left them after a search in PBEsol, and corrected for its size", "program": "VASP 6.6.1, with our DFT code for the band gap and the permittivities, and pydefect 0.10.1 for the correction", "known_error": "Seventeen donors' levels were 0.19 eV from measured ones on average, but the six deeper than 0.1 eV were 0.4 off and the worst 1.7."}, "notes": ["Charges from +1 to −3 were calculated, in a supercell of 56 atoms whose images lie 10.3 Å apart. There, at one mean-value k-point, away from Γ, VASP relaxed 20 defect structures with PBEsol, and then, with r²SCAN, the best at each charge that the defect held. A relaxation stops, often at its first step in the second functional, once it is predicted to gain under 4 meV more in the first or 8 meV in the second, and that gain is counted. One that runs out of steps may have up to 50 meV left. The size correction (after Kumagai and Oba) uses a static permittivity of 7.5 to 8.0 by axis.", "Only the nearest neighbours are listed, so longer bonds may be left out.", "The remaining notes are on the crystal's structure and ground state.", "The gap in r²SCAN is typically 20 to 30% too narrow, by our tests."], "caution": "The crystal's structure or ground state is in some doubt; see the notes after the results.", "structure": {"cell": {"a": 13.585, "b": 8.19, "c": 6.218}, "sites": [["Ca", "4a", 0, 0, 0], ["Ca", "4c", 0.227, 0.25, 0.4828], ["Si", "4c", 0.4067, 0.25, 0.9055], ["S", "4c", 0.0532, 0.25, 0.7223], ["S", "4c", 0.4074, 0.25, 0.2455], ["S", "8d", 0.167, 0.5438, 0.2688]], "relaxed_in": "r²SCAN", "starting_structure": "a calculated one from the Materials Project"}, "values": {"host_band_gap_eV": 5.28, "stable_charges": [1, -1, -3], "further_charges_may_be_stable": true, "transition_levels": [{"charges": "+1/-1", "above_valence_band_eV": 3.35, "below_conduction_band_eV": 1.93}, {"charges": "-1/-3", "above_valence_band_eV": 4.91, "below_conduction_band_eV": 0.37}]}, "ground_state": {"method": "r²SCAN", "program": "our DFT code", "energy_above_hull_meV_per_atom": 0, "magnetic_order": "none"}, "notes_on_the_results": {"notes": ["VASP then ran DD-RSH-CAM on five of the defect's structures and on the perfect cell, with the atoms held. Those are the states that were stable in r²SCAN or might become so, and the hybrid hasn't tested any other charge. The valence-band top is the perfect cell's highest level, moved by r²SCAN's step from its k-point to the true top, and the gap of 5.3 eV is DD-RSH-CAM's by our DFT code. DD-RSH-CAM's share of exact exchange falls from 100% at short range to 24% at long range, which is the inverse of the crystal's electronic permittivity, and is half way between at 0.4 Å.", "As the Fermi level rises through the gap, the defect's charge goes from +1 to −1, then −3. (+1/−1) lies 3.35 eV above the valence-band top and 1.93 eV below the conduction-band bottom. It takes more than one electron at once (negative U), and there the charge 0 lies 0.46 eV higher. (−1/−3) lies 4.91 eV above the valence-band top and 0.37 eV below the conduction-band bottom. It takes more than one electron at once, but there the charge −2 lies 0.03 eV higher, so near that a negative U isn't shown.", "Counting from the valence-band top, the study from r²SCAN's energies, in HSE06's gap of 4.3 eV, has (+1/−1) at 2.61 eV; (−1/−2) at 4.13 eV; (−2/−3) at 4.18 eV. That puts (+1/−1) 1.64 eV, (−1/−2) 0.12 eV and (−2/−3) 0.07 eV below HSE06's conduction-band bottom.", "At a charge of +1, it has 4 S at 2.03 to 2.07 Å, where Si had 4 S at 2.11 to 2.14 Å. At a charge of −1, it has 3 S at 2.11 to 2.15 Å, where Si had 4 S at 2.11 to 2.14 Å (of which 1 S is now 3.74 Å away), and lies 0.3 Å off the site, and one S atom has moved 1.9 Å away from the defect's site. At a charge of −3, it has 2 S at 2.15 Å, where Si had 4 S at 2.11 to 2.14 Å (of which 2 S are now 3.13 to 3.55 Å away), and lies 0.7 Å off the site, and one S atom has moved 2.0 Å away from the defect's site.", "The remaining notes are on the crystal's structure and ground state.", "Learned potentials relaxed some other structures of this formula and put them higher, and DFT didn't calculate them, so one may still be lower."]}, "run_times": {"this_property": ["Our DFT code, r²SCAN DFPT permittivity and Born charges with their ground state (28 atoms, 18 k-points, further k-points of its own for the field's response): 26 s on 16 vCPUs (AMD EPYC).", "Our DFT code, RPA@r²SCAN dielectric matrix at one q-point with its ground state (28 atoms, 2 k-points, 2,886 empty bands, 100 eV screening cutoff): 4.5 min on 16 vCPUs (AMD EPYC).", "Our DFT code, DD-RSH-CAM single point (28 atoms, 8 k-points): 2.4 min on 16 vCPUs (AMD EPYC).", "Our DFT code, DD-RSH-CAM's screened stand-in single point with band energies (28 atoms, 8 k-points, bands at 1 k-point): 2.4 min on 16 vCPUs (AMD EPYC).", "Our DFT code, r²SCAN single point (28 atoms, 18 k-points): 15 s on 4 vCPUs (Intel Xeon 6975P-C).", "Our DFT code, HSE06 single point with band energies (28 atoms, 8 k-points, bands at 1 k-point): 2.2 min on 16 vCPUs (AMD EPYC).", "Our DFT code, r²SCAN single point with band energies (28 atoms, 32 k-points, bands at 4 k-points): 11 s on 16 vCPUs (AMD EPYC).", "Our DFT code, r²SCAN DFPT Γ-point phonons, permittivity and Born charges with their ground state (28 atoms, 18 k-points, further k-points of its own for the field's response): 91 s on 16 vCPUs (AMD EPYC).", "pydefect, finite-size charge corrections, 25 runs: 2 to 3 s each on 4 vCPUs, summing to 54 s.", "Its runs, timed or not, include those on the perfect crystal, and the semilocal search for the defect's structures."]}}